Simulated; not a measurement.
{"formula": "HfRuZn11", "space_group": "C2/m", "property": "optical response and colour of a metal", "method": {"name": "r²SCAN", "program": "dft", "known_error": "In our tests on 21 metals, its reflectance near 633 nm missed the measured one by 4 percentage points in the median, but by 19 to 28 in copper, TiN and AuAl₂, and in an earlier test by 38 in VN."}, "notes": ["The spectrum is that of independent particles, without local fields or spin–orbit coupling. The free electrons' damping isn't calculated, but taken as 0.1 eV. The transitions between bands are smeared by 0.1 eV, and their lifetimes, which would smooth peaks and dips, are left out.", "A reflectance is a flat surface's at normal incidence, and the colour is that of its mirror reflection in daylight. They and ε are means over polarisations. The film is free-standing and has that mean ε, and the sunlight is AM1.5G. The sphere is far smaller than the wavelength, and a value for a range is a mean over photon energy. The dip is the lowest clear local minimum from 390 to 750 nm, and its place is only rough.", "The lowest plasmon is taken as the first energy at which ε₁ rises through zero with an ε₂ under 2, or under 5 if that zero is sharp. The strongest peak of energy loss can lie far higher. Over 8 eV ε₁ often grazes zero, so the plasmon can be many eV wide, and another zero could have counted. Its energy hasn't been tested against measurement."], "structure": {"cell": {"a": 5.077, "b": 12.462, "c": 6.449, "beta": 111.34}, "sites": [["Hf", "2a", 0, 0, 0], ["Ru", "2c", 0, 0, 0.5], ["Zn", "2d", 0, 0.5, 0.5], ["Zn", "4e", 0.25, 0.25, 0], ["Zn", "8j", 0.1052, 0.394, 0.2109], ["Zn", "8j", 0.1572, 0.1727, 0.3525]], "relaxed_in": "r²SCAN", "starting_structure": "a calculated one from the Alexandria database"}, "values": {"unscreened_plasma_energy_of_free_electrons_eV": 3.89, "least_unscreened_plasma_energy_over_polarisations_eV": 3.55, "polarisation_of_plasmon_and_onset": "in the direction in which the crystal conducts best", "lowest_plasmon_eV": 13.59, "interband_onset_eV": null, "reflectance_percent": {"450 nm": 54, "550 nm": 55, "633 nm": 58, "650 nm": 58}, "permittivity_at_633_nm": {"ε1": -1.9, "ε2": 23}, "dip_in_reflectance": {"wavelength_nm": 430, "reflectance_percent": 53}, "interband_ε2": {"0.5 eV": 93, "0.75 eV": 65, "1 eV": 47, "1.25 eV": 36, "1.5 eV": 28, "2 eV": 22, "3 eV": 18, "5 eV": 8.7}, "plasmonic_quality_−ε1/ε2_at_633_nm": 0.08, "colour_CIELAB": {"L*": 79, "a*": 2, "b*": 2, "C*": 2}, "sunlight_absorbed_by_an_opaque_piece_percent": 38, "daylight_through_a_10_nm_film_percent": 21, "width_of_hyperbolic_range_eV": 0.0, "absorption_of_a_small_sphere_in_water_um2_per_um3": {"400 to 700 nm": 13, "700 to 1350 nm": 4.6}, "mean_interband_ε2_from_800_to_2500_nm": 51}, "ground_state": {"method": "r²SCAN", "program": "dft", "energy_above_hull_meV_per_atom": 72, "magnetic_order": "none"}, "notes_on_the_results": {"notes": ["The free electrons' plasma energy is 3.89 eV (4.4 nearly perpendicular to the bc plane, 3.7 at 5° from c and 3.5 along b). The plasmon is given for light polarised in the direction in which the crystal conducts best. With the transitions between bands, the lowest plasmon lies at 13.59 eV, where that polarisation's ε₁ rises through zero and ε₂, with the free electrons' part, is 0.94.", "For light polarised in the direction in which the crystal conducts best, the ε₂ of the transitions between bands is already over 1 at 0.3 eV, the lowest energy that is looked at, so no onset is given. A clear window, in which it stays under 1 just above the plasmon, is looked for only where the plasmon lies under 5 eV.", "At 633 nm, by axis, ε is −6.5 + 22i at 18° from c, −0.73 + 25i at 39° from a and 1.6 + 22i along b. Depending on the polarisation, the reflectance runs from 54 to 61%, a contrast of 7 points.", "The absorption of a small sphere of it in water has no strong, clear peak between 0.5 and 5 eV, but rises to 56 μm² per μm³ by 5 eV. The sphere's plasmon needs ε₁ near −3.5 and a small ε₂.", "From 1.68 eV to 3.32 eV, ε₁ is negative for one polarisation and positive for another. But to count as hyperbolic it has to be larger in size than ε₂ in both, and no such range is 0.05 eV wide. Within that stretch it comes nearest at 2.88 eV, where ε is −3.7 + 20i at 5° from a and 3.3 + 19i along b."]}, "run_times": {"this_property": ["r²SCAN single point with independent-particle optics (13 atoms, 375 k-points, 157 bands, k·p interpolation between the k-points): 1.9 min on 16 vCPUs (Intel Xeon)."]}}